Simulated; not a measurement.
{"material": "amorphous SiO₂/largely crystalline HfO₂ with an oxide layer of 75% Tb and 25% Y", "family": "dipole layers between amorphous silica and largely crystalline hafnia", "design": {"dopant": "Tb", "codopant": "Y", "share": 25}, "added_cations_1e14_per_cm2": {"Tb": 5.44, "Y": 1.81}, "method": "Learned potentials made this structure. NEP89 quenched the two films, and PET-MAD relaxed them, and then, with every mass set to 25 u, melted the middle of the stack at 5000 K, held it at 3200 K for 4.5 ps, cooled it to 1400 K in 9 ps and then to 100 K, and relaxed it. r²SCAN in our DFT code at 500 eV (PAW, Γ point, dipole correction) then relaxed it for up to 12 steps, towards 0.12 eV/Å. Atoms tagged 0 stayed where the potentials put them, and those tagged 2 moved as one body. The undoped stacks' and crystalline oxides' values were calculated beforehand in our DFT code, with the same PAW files. A threshold shift is the vacuum step of a blank, which is the same stack with a layer of HfO₂, less this stack's. The learned potential is poor for open 4f shells, so it melted Y in place of Tb, and only the DFT relaxation tells the two apart. There Tb is trivalent, with its 4f electrons held in the core, so their levels are left out of the gap.", "check_against_measurements": "This method missed its check: for six elements, differences between mean shifts were 0.32 V off, where 0.25 was allowed and predicting no change gives 0.44. That supports a large change's direction, and not its size. The other quantities are unchecked. No measured shift was compared for Tb. Measured with Y alone, in other stacks: −0.14 V for 0.1 nm of its oxide, and −0.22 V for 0.7 nm (Zheng et al., IEEE Transactions on Electron Devices, 2022).", "limits": "There is no silicon channel, gate metal or fixed charge, and the layer was put at the interface by hand. The potentials have no explicit long-range electrostatics. PET-MAD's energies favour large dipoles more than r²SCAN's do, so it probably exaggerates differences between layers. The slab's free faces can set its gap. The melt's height is fixed by an assumed volume for each oxide, which the added thickness mostly repeats.", "note": "This is one small glass. Its step scatters from glass to glass by 0.6 to 1.2 V, depending on the layer, so only the mean of many is a prediction. A state's shares are as our DFT code divides it among the atoms, and another division would give other shares.", "caution": "Some of these results are doubtful; see the notes after them.", "zero_of_the_shifts": "The blank only adds HfO₂ to HfO₂, which should shift nothing, yet its vacuum step lies 0.26 ± 0.05 V from that of the stack with no layer, for an unknown cause. So the zero of these shifts is unsure by about that much, and those from the blank were mostly more negative than the measured ones.", "threshold_shift_of_all_cells_V": {"mean": -0.45, "standard_error": 0.07, "cells": 126, "mean_from_the_stack_with_no_layer": -0.193}, "r2SCAN": {"vacuum_step_hafnia_less_silica_eV": -3.0, "slab_gap_eV": 3.057, "highest_filled_state_shares": {"O": 0.96, "Si": 0.03, "Hf": 0.0, "Tb": 0.0, "Y": 0.01}, "lowest_empty_state_shares": {"O": 0.46, "Si": 0.0, "Hf": 0.5, "Tb": 0.03, "Y": 0.0}, "threshold_shift_V": 1.704, "largest_force_left_eV_per_angstrom": 0.103, "dopants": {"Tb": {"effective_coordination_number": 5.82, "oxygen_bond_angstrom": 2.303, "share_of_its_oxygens_on_Si": 0.21, "share_of_its_oxygens_on_Hf": 0.82}, "Y": {"effective_coordination_number": 4.5, "oxygen_bond_angstrom": 2.192, "share_of_its_oxygens_on_Si": 0.89, "share_of_its_oxygens_on_Hf": 0.0}}, "Si_O_Si_bridges": 42, "oxygens_on_one_Si": 12, "O_O_bonds": 0}, "structure_from_the_learned_potentials": {"cell_angstrom": [10.5, 10.5, 29.0], "elements": "O O Si O O O O Si O O O Si O O O Si O Si Si O O O O O O O Si O Si Si O O O Si O O Si O Si O Si O O O O Si O O Si O Si O O O O Si O O Si O O Si Si O O Si Si O Si Si O O O O Hf O O O O O O O O O Hf Hf O Hf Hf O O Hf O Hf O O O Hf O Hf Hf O O O O O O Hf Hf O O O Hf Hf O O Hf O Hf O O Hf O O O Hf O O O O Hf Hf O Hf O O O Hf O O O O Hf Hf Tb O Tb O Y O O O O O Y O O O Tb Tb O Tb O Tb", "tags": "10001001100001100100101100100110101011111001100111110011100001001111001122121112221222121112211211212121222122111212121122221221111222112111212111111111111111111111", "positions_angstrom": [[6.417, 9.197, 9.703], [10.329, 9.98, 5.332], [3.38, 1.358, 6.035], [6.757, 5.049, 8.229], [0.562, 9.305, 9.883], [6.169, 8.656, 5.532], [4.841, 9.188, 7.714], [4.78, 1.086, 13.521], [7.743, 3.775, 13.215], [3.032, 5.545, 5.107], [8.821, 7.913, 5.408], [7.364, 7.682, 6.075], [7.902, 3.769, 6.26], [8.366, 7.752, 10.248], [3.172, 1.992, 10.17], [0.332, 0.782, 6.15], [10.494, 8.426, 7.44], [4.214, 2.075, 8.995], [10.331, 9.633, 8.529], [9.469, 2.91, 8.256], [9.487, 4.226, 10.782], [4.723, 3.605, 8.856], [5.629, 5.624, 10.56], [5.359, 0.949, 9.233], [10.488, 4.592, 6.552], [1.016, 7.548, 5.141], [10.263, 3.499, 9.583], [3.54, 8.05, 5.769], [9.413, 3.357, 6.695], [5.806, 6.432, 11.956], [2.929, 4.428, 14.339], [0.295, 0.471, 7.754], [0.546, 2.222, 10.201], [10.304, 8.426, 5.81], [5.338, 7.944, 11.808], [1.853, 0.997, 5.715], [4.114, 9.008, 11.78], [7.439, 6.592, 12.345], [8.487, 0.205, 13.118], [0.967, 2.774, 14.353], [1.865, 1.966, 11.086], [9.912, 2.078, 5.828], [6.963, 6.157, 5.772], [6.742, 3.338, 10.641], [0.854, 4.606, 9.019], [3.625, 4.202, 5.873], [1.872, 6.428, 7.272], [1.821, 0.669, 11.97], [7.747, 8.639, 9.038], [3.894, 9.426, 10.208], [6.006, 4.382, 9.564], [2.12, 3.296, 12.062], [3.558, 1.579, 7.642], [3.666, 2.724, 5.183], [5.682, 2.246, 12.868], [5.064, 9.849, 9.173], [8.021, 1.39, 12.096], [4.324, 0.111, 5.568], [2.386, 6.914, 5.789], [5.187, 4.408, 6.24], [7.48, 7.823, 7.675], [8.376, 7.898, 11.86], [4.714, 9.126, 6.113], [2.556, 3.998, 7.096], [2.819, 8.375, 12.437], [2.39, 3.073, 13.622], [7.073, 2.723, 12.137], [5.067, 5.785, 13.221], [6.7, 4.818, 6.618], [1.29, 4.928, 7.508], [9.838, 7.454, 12.374], [8.729, 9.866, 8.743], [6.357, 5.717, 23.829], [1.107, 8.471, 22.068], [3.375, 0.89, 16.245], [1.099, 5.744, 21.877], [0.807, 9.072, 18.038], [5.142, 0.57, 15.033], [9.772, 5.087, 14.832], [4.611, 8.473, 22.056], [4.609, 0.498, 21.872], [6.357, 0.467, 23.824], [6.396, 0.956, 18.49], [2.854, 5.719, 23.823], [9.86, 9.591, 22.366], [8.105, 1.754, 23.461], [2.717, 0.779, 18.335], [8.106, 7.003, 23.459], [1.092, 5.804, 19.751], [2.683, 2.737, 16.554], [10.014, 6.935, 19.293], [4.607, 1.756, 23.455], [4.606, 3.222, 22.066], [4.626, 0.208, 19.431], [8.116, 4.644, 18.024], [9.857, 8.156, 23.893], [9.737, 2.751, 16.554], [7.954, 0.476, 19.756], [6.355, 8.159, 23.88], [6.455, 7.161, 17.002], [4.607, 7.008, 23.45], [9.705, 9.734, 20.119], [6.355, 2.908, 23.89], [4.584, 9.978, 17.429], [1.103, 3.219, 22.065], [9.854, 5.714, 23.829], [8.113, 8.468, 22.068], [8.208, 5.763, 19.728], [9.852, 4.338, 22.358], [9.853, 2.906, 23.886], [2.786, 4.553, 20.273], [4.616, 2.194, 19.512], [4.434, 5.751, 19.654], [2.853, 4.339, 22.358], [7.617, 7.422, 18.835], [2.86, 8.158, 23.88], [9.307, 8.592, 18.19], [9.86, 0.466, 23.838], [1.192, 10.446, 19.496], [2.918, 9.691, 20.237], [2.854, 2.908, 23.886], [2.86, 9.591, 22.355], [8.112, 0.492, 21.881], [4.608, 5.743, 21.873], [0.554, 1.867, 19.242], [1.105, 1.755, 23.458], [2.861, 0.467, 23.822], [6.366, 4.793, 20.133], [7.922, 8.463, 16.554], [6.354, 9.808, 20.274], [6.245, 3.09, 18.514], [6.357, 4.34, 22.36], [8.103, 3.215, 22.066], [1.104, 7.005, 23.457], [9.842, 4.517, 20.229], [5.029, 7.229, 18.432], [8.104, 5.742, 21.877], [9.754, 3.183, 18.501], [2.66, 6.289, 16.134], [4.599, 4.408, 18.223], [1.102, 0.496, 21.877], [1.859, 10.395, 15.689], [6.363, 9.591, 22.355], [4.374, 5.824, 15.049], [7.968, 3.973, 15.529], [0.923, 4.504, 18.156], [6.859, 0.257, 16.429], [3.377, 1.814, 14.0], [0.935, 9.233, 11.929], [10.08, 10.484, 13.279], [8.73, 0.012, 17.919], [7.884, 9.298, 12.526], [4.902, 7.666, 15.809], [8.164, 0.664, 14.676], [9.38, 5.22, 12.638], [2.646, 6.876, 19.193], [8.098, 2.456, 19.471], [6.238, 5.459, 15.928], [1.167, 4.535, 15.848], [2.703, 2.976, 18.68], [6.6, 2.613, 16.622], [3.141, 8.057, 17.343], [4.672, 10.342, 12.545], [0.044, 1.014, 15.183]]}, "structure_after_r2SCAN": {"cell_angstrom": [10.5, 10.5, 29.0], "elements": "O O Si O O O O Si O O O Si O O O Si O Si Si O O O O O O O Si O Si Si O O O Si O O Si O Si O Si O O O O Si O O Si O Si O O O O Si O O Si O O Si Si O O Si Si O Si Si O O O O Hf O O O O O O O O O Hf Hf O Hf Hf O O Hf O Hf O O O Hf O Hf Hf O O O O O O Hf Hf O O O Hf Hf O O Hf O Hf O O Hf O O O Hf O O O O Hf Hf O Hf O O O Hf O O O O Hf Hf Tb O Tb O Y O O O O O Y O O O Tb Tb O Tb O Tb", "tags": "10001001100001100100101100100110101011111001100111110011100001001111001122121112221222121112211211212121222122111212121122221221111222112111212111111111111111111111", "positions_angstrom": [[6.412, 9.161, 9.724], [10.329, 9.98, 5.332], [3.38, 1.358, 6.035], [6.757, 5.049, 8.229], [0.566, 9.279, 9.876], [6.169, 8.656, 5.532], [4.841, 9.188, 7.714], [4.578, 1.072, 13.424], [7.616, 3.692, 13.158], [3.032, 5.545, 5.107], [8.821, 7.913, 5.408], [7.364, 7.682, 6.075], [7.902, 3.769, 6.26], [8.343, 7.677, 10.227], [3.246, 1.904, 10.186], [0.332, 0.782, 6.15], [10.494, 8.426, 7.44], [4.251, 2.057, 8.978], [10.331, 9.633, 8.529], [9.469, 2.91, 8.256], [9.492, 4.12, 10.781], [4.723, 3.605, 8.856], [5.543, 5.668, 10.473], [5.4, 0.932, 9.21], [10.488, 4.592, 6.552], [1.016, 7.548, 5.141], [10.288, 3.47, 9.554], [3.54, 8.05, 5.769], [9.413, 3.357, 6.695], [5.7, 6.405, 11.898], [2.707, 4.297, 14.27], [0.295, 0.471, 7.754], [0.586, 2.158, 10.06], [10.304, 8.426, 5.81], [5.265, 7.928, 11.834], [1.853, 0.997, 5.715], [4.043, 8.986, 11.724], [7.329, 6.516, 12.307], [8.315, 0.146, 12.984], [0.663, 2.766, 14.079], [1.864, 1.9, 10.98], [9.912, 2.078, 5.828], [6.963, 6.157, 5.772], [6.657, 3.369, 10.632], [0.857, 4.605, 9.023], [3.625, 4.202, 5.873], [1.872, 6.428, 7.272], [1.747, 0.636, 11.914], [7.743, 8.618, 9.041], [3.873, 9.39, 10.154], [5.972, 4.411, 9.531], [2.074, 3.261, 11.922], [3.558, 1.579, 7.642], [3.666, 2.724, 5.183], [5.487, 2.274, 12.854], [5.078, 9.833, 9.164], [7.762, 1.304, 11.986], [4.324, 0.111, 5.568], [2.386, 6.914, 5.789], [5.187, 4.408, 6.24], [7.48, 7.823, 7.675], [8.294, 7.808, 11.833], [4.714, 9.126, 6.113], [2.556, 3.998, 7.096], [2.754, 8.365, 12.406], [2.166, 2.988, 13.483], [6.896, 2.681, 12.089], [4.903, 5.684, 13.092], [6.7, 4.818, 6.618], [1.29, 4.928, 7.508], [9.743, 7.375, 12.393], [8.733, 9.848, 8.789], [5.913, 5.502, 23.619], [0.663, 8.256, 21.858], [3.07, 0.666, 16.058], [0.654, 5.529, 21.667], [0.392, 8.873, 17.835], [4.888, 0.488, 14.921], [9.486, 5.08, 14.808], [4.167, 8.258, 21.846], [4.165, 0.283, 21.661], [5.913, 0.252, 23.614], [6.002, 0.792, 18.312], [2.41, 5.504, 23.612], [9.415, 9.376, 22.156], [7.661, 1.539, 23.251], [2.328, 0.514, 18.135], [7.662, 6.788, 23.248], [0.664, 5.612, 19.555], [2.132, 2.42, 16.349], [9.579, 6.741, 19.086], [4.163, 1.541, 23.245], [4.161, 3.007, 21.856], [4.221, -0.008, 19.227], [7.771, 4.454, 17.849], [9.412, 7.941, 23.683], [9.385, 2.631, 16.359], [7.543, 0.298, 19.567], [5.91, 7.944, 23.67], [5.966, 7.192, 16.808], [4.162, 6.793, 23.24], [9.29, 9.516, 19.937], [5.91, 2.693, 23.68], [4.252, 9.76, 17.258], [0.658, 3.004, 21.855], [9.41, 5.499, 23.619], [7.669, 8.253, 21.858], [7.784, 5.593, 19.503], [9.408, 4.123, 22.148], [9.409, 2.691, 23.676], [2.348, 4.351, 20.073], [4.193, 1.975, 19.307], [3.982, 5.545, 19.41], [2.409, 4.124, 22.148], [7.195, 7.258, 18.608], [2.416, 7.943, 23.669], [8.892, 8.417, 17.986], [9.416, 0.251, 23.627], [0.77, 10.238, 19.3], [2.487, 9.474, 20.042], [2.41, 2.692, 23.675], [2.416, 9.376, 22.144], [7.668, 0.277, 21.67], [4.164, 5.528, 21.663], [0.155, 1.659, 19.036], [0.661, 1.54, 23.247], [2.417, 0.252, 23.612], [5.931, 4.591, 19.902], [7.531, 8.404, 16.37], [5.939, 9.598, 20.063], [5.836, 2.909, 18.34], [5.913, 4.125, 22.15], [7.659, 3.0, 21.856], [0.66, 6.79, 23.247], [9.409, 4.325, 20.035], [4.568, 7.046, 18.237], [7.66, 5.528, 21.666], [9.354, 3.0, 18.312], [2.277, 6.186, 15.945], [4.14, 4.184, 18.002], [0.658, 0.281, 21.666], [1.618, 10.105, 15.49], [5.919, 9.376, 22.145], [4.041, 5.781, 14.845], [7.651, 3.959, 15.425], [0.524, 4.304, 17.987], [6.628, 0.176, 16.236], [3.136, 1.724, 13.916], [0.85, 9.187, 11.909], [9.919, 10.505, 13.113], [8.4, -0.121, 17.774], [7.761, 9.202, 12.472], [4.455, 7.631, 15.571], [7.997, 0.585, 14.544], [9.268, 5.133, 12.59], [2.196, 6.676, 18.979], [7.703, 2.269, 19.294], [5.848, 5.446, 15.83], [0.857, 4.426, 15.713], [2.263, 2.732, 18.486], [6.284, 2.508, 16.471], [2.636, 7.96, 17.129], [4.605, 10.347, 12.434], [-0.143, 0.978, 15.038]]}, "notes_on_the_results": {"known_limit": "Where our DFT code holds a lanthanide's 4f shell in the core, it uses pslibrary's PAW files with an added f projector. That projector was set by agreement with VASP, so a repeat in VASP isn't wholly independent. "}, "run_times": ["melt and quench of 2 cells with the learned potential PET-MAD, 64 runs (164 atoms): 2,499 to 4,549 s each on 4 vCPUs (AMD EPYC, Intel Xeon).", "r²SCAN relaxation in our DFT code, 127 runs (164 atoms): 147 to 1,082 s each on 16 vCPUs (AMD EPYC, Intel Xeon).", "HSE06 single point in our DFT code, 4 runs (164 atoms): 562 to 1,181 s each on 16 vCPUs (AMD EPYC, Intel Xeon)."]}